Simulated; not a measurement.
{"formula": "FeNi6Cu", "space_group": "P4/mmm", "property": "optical response and colour of a metal", "method": {"name": "r²SCAN", "program": "dft", "known_error": "In our tests on 21 metals, its reflectance near 633 nm missed the measured one by 4 percentage points in the median, but by 19 to 28 in copper, TiN and AuAl₂, and in an earlier test by 38 in VN."}, "notes": ["The spectrum is that of independent particles, without local fields or spin–orbit coupling. The free electrons' damping isn't calculated, but taken as 0.1 eV. The transitions between bands are smeared by 0.1 eV, and their lifetimes, which would smooth peaks and dips, are left out.", "A reflectance is a flat surface's at normal incidence, and the colour is that of its mirror reflection in daylight. They and ε are means over polarisations. The film is free-standing and has that mean ε, and the sunlight is AM1.5G. The sphere is far smaller than the wavelength, and a value for a range is a mean over photon energy.", "These are the figures of the magnetic order that is given, and can change much with that order. The plasma energy and colour can be far off if the moments are false.", "The lowest plasmon is taken as the first energy at which ε₁ rises through zero with an ε₂ under 2, or under 5 if that zero is sharp.", "The remaining notes are on the crystal's structure and ground state.", "r²SCAN puts the magnetic metals Cr, Fe and Co too low in energy beside many of their compounds, so one that has been made can seem unstable, most of all where that element is among its competing phases.", "r²SCAN can give a metal moments that are too large, or that the real one lacks, and can choose the wrong order."], "structure": {"cell": {"a": 3.507, "c": 6.996}, "sites": [["Fe", "1a", 0, 0, 0], ["Ni", "1c", 0.5, 0.5, 0], ["Ni", "1d", 0.5, 0.5, 0.5], ["Ni", "4i", 0, 0.5, 0.248], ["Cu", "1b", 0, 0, 0.5]], "relaxed_in": "r²SCAN", "starting_structure": "a calculated one from the Alexandria database"}, "values": {"unscreened_plasma_energy_of_free_electrons_eV": 6.29, "least_unscreened_plasma_energy_over_polarisations_eV": 6.12, "polarisation_of_plasmon_and_onset": "none, as they are those of the mean ε", "lowest_plasmon_eV": null, "interband_onset_eV": null, "reflectance_percent": {"450 nm": 66, "550 nm": 67, "633 nm": 70, "650 nm": 70}, "permittivity_at_633_nm": {"ε1": -15, "ε2": 25}, "interband_ε2": {"0.5 eV": 41, "0.75 eV": 42, "1 eV": 37, "1.25 eV": 43, "1.5 eV": 36, "2 eV": 24, "3 eV": 11, "5 eV": 5.1}, "plasmonic_quality_−ε1/ε2_at_633_nm": 0.6, "colour_CIELAB": {"L*": 86, "a*": 0, "b*": 1, "C*": 1}, "sunlight_absorbed_by_an_opaque_piece_percent": 29, "daylight_through_a_10_nm_film_percent": 18, "width_of_hyperbolic_range_eV": 0.0, "absorption_of_a_small_sphere_in_water_um2_per_um3": {"400 to 700 nm": 14, "700 to 1350 nm": 3.5}, "mean_interband_ε2_from_800_to_2500_nm": 40}, "ground_state": {"method": "r²SCAN", "program": "dft", "energy_above_hull_meV_per_atom": 24, "magnetic_order": "ferromagnetic"}, "notes_on_the_results": {"notes": ["The free electrons' plasma energy is 6.29 eV (6.4 across c and 6.1 along c). The mean ε₁ first rises through zero at 10.35 eV, but with an ε₂ of 2.1 that is too damped to count as a plasmon. With such a loss a zero counts only if its width is under a fifth of its energy, and this one's width is 8.67 eV. The mean ε has no plasmon up to 24 eV.", "Up to 8 eV, the mean ε₂ of the transitions between bands has a local peak of 5.5 at 6.4 eV. It is already over 1 at 0.3 eV, the lowest energy that is looked at, so no onset is given.", "At 633 nm, depending on the polarisation, it reflects 68% across c and 74% along c, a contrast of 6 points.", "The absorption of a small sphere of it in water has no strong, clear peak between 0.5 and 5 eV, but rises to 93 μm² per μm³ by 5 eV. The sphere's plasmon needs ε₁ near −3.5 and a small ε₂.", "From 6.24 eV to 6.30 eV, ε₁ is negative for one polarisation and positive for another. But to count as hyperbolic it has to be larger in size than ε₂ in both, and no such range is 0.05 eV wide. Within that stretch it comes nearest at 6.28 eV, where ε is −0.45 + 5.0i across c and 0.07 + 5.2i along c."]}, "run_times": {"this_property": ["r²SCAN single point with independent-particle optics (8 atoms, 980 k-points, 245-point k-mesh for the optics, 141 bands, k·p interpolation between the k-points, spin-polarised): 4.2 min on 4 vCPUs (AMD EPYC)."]}}